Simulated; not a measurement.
{"formula": "La2Pd4Ga3Sb", "space_group": "P-4m2", "property": "Bader charges", "method": {"name": "r²SCAN, with Bader's analysis of the density", "program": "our DFT code", "known_error": "In our tests on over 100 crystals, our DFT code's and VASP's mean charges of an element differed by 0.01 e in the median, and by about 0.3 e at most, in perchlorates, where our DFT code's match a calculation with all the electrons."}, "notes": ["Sites are numbered by element in the order of the structure's list, and are given only where an element's atoms differ by 0.05 e or more.", "A Bader charge is not an oxidation state: in a salt it's usually smaller, and in an alloy it also counts how the atoms share the space.", "Our own script averages the atoms' charges, and gives any maximum of the density on a bond between two like atoms of a non-metal or metalloid to those atoms.", "Electrons between the atoms, as in an electride, count as an atom's unless the density has a maximum there.", "The values leave out spin–orbit coupling."], "values": {"mean_charges_e": {"La": 1.62, "Pd": -0.9, "Ga": 0.16, "Sb": -0.12}, "charges_of_unlike_sites_e": {"Pd1": -0.83, "Pd2": -0.82, "Pd3": -0.98}, "mean_basin_volumes_Å3": {"La": 22.4, "Pd": 21.8, "Ga": 16.4, "Sb": 23.2}}, "structure": {"cell": {"a": 4.517, "c": 10.028}, "sites": [["La", "2g", 0, 0.5, 0.2439], ["Pd", "1a", 0, 0, 0], ["Pd", "1b", 0.5, 0.5, 0], ["Pd", "2g", 0, 0.5, 0.6369], ["Ga", "1c", 0.5, 0.5, 0.5], ["Ga", "2g", 0, 0.5, 0.8849], ["Sb", "1d", 0, 0, 0.5]], "relaxed_in": "r²SCAN", "starting_structure": "a calculated one from the Alexandria database"}, "ground_state": {"method": "r²SCAN", "program": "our DFT code", "energy_above_hull_meV_per_atom": 83, "magnetic_order": "none"}, "run_times": {"this_property": ["Our DFT code, r²SCAN single point with Bader charges (10 atoms, 432 k-points): 44 s on 4 vCPUs (AMD EPYC)."]}}